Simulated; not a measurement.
{"material": "amorphous Sb₄₆Ge₂₀Se₃₄", "family": "selector and phase-change alloys", "design": {"base": "Sb", "second": "Ge", "second_percent": 20, "third": "Se", "third_percent": 34, "fourth": null, "fourth_percent": 0}, "nominal_atomic_percent": {"Ge": 20.0, "Sb": 46.0, "Se": 34.0}, "method": "One cell of this glass, which learned potentials quenched from the melt and DFT then relaxed. One cell's values scatter about the glass's. The melts were cooled under a load, which was chosen to bring six trial glasses near their measured densities. So fast a quench leaves more disorder than a real glass has, and the composition may really crystallise or unmix. VASP then calculated the cells in r²SCAN+rVV10 at one k-point, without spin. A cell counts as relaxed if no force is over 0.15 eV/Å. A learned potential proposes how the ions follow a strain or a field, and directions in which it slides are pinned. That can leave one cell's modulus a fifth too high. The moduli are Voigt's averages, an upper bound. Neighbours are counted within 0.4 Å of the sum of their covalent radii but not across four-membered rings, and their means are over the atoms. The mean bond length averages each kind of bond's median. The formation energy is from the elements' crystals and molecules, whose runs had their own cutoff and k-meshes, with no correction. The electrons' responses are plain r²SCAN's. The spectrum is of independent electrons on a finer mesh, with the empty bands raised by HSE06's shift. Tauc's line is fitted where α is 100,000 to 400,000 per cm. The index is at 1550 nm, from that spectrum alone. The index leaves out the defects' absorption, below the Tauc gap or under 0.25 eV in r²SCAN. A nearly gapless cell's index can be a fifth from the others'.", "check_against_measurements": {"summary": "Against measurements on chalcogenide films and glasses, this method's mean error, and its root-mean-square error in a change, were: density 3% low and 4% (32 cases, and 1 with no value); Young's modulus 14% low and 20% (32 cases); index 7% high and 11% (18 cases); dielectric constant κ 4% high and 24% (8 cases, and 2 with no value); Tauc gap 22% low and 29% (27 cases). Over amorphous materials of all sorts, they were 1% high and 2% for 50 bond lengths, and 1% high and 13% for 53 coordination numbers. Between like materials the Tauc gap did no better than predicting no change. There were too few cases to judge dielectric constant κ. No formation energy or thermal conductivity was compared.", "properties": {"density": {"bar": "met", "least_change_taken_as_resolved": "10%"}, "Young's modulus": {"bar": "missed, with an error in a change of 20%, against a bar of 13% and 44% for predicting no change", "least_change_taken_as_resolved": "22%"}, "refractive index": {"bar": "missed, with an error in a change of 11%, against a bar of 3.5% and 22% for predicting no change", "least_change_taken_as_resolved": "13%"}, "mean bond length": {"bar": "missed, with an error in a change of 2.7% among films, against a bar of 2% and 22% for predicting no change", "least_change_taken_as_resolved": "4%"}, "mean coordination number": {"bar": "missed, with an error in a change of 13% (15% among films), against a bar of 10% and 69% for predicting no change", "least_change_taken_as_resolved": "17%"}}, "failed": {"Tauc gap, between like materials": "an error in a change of 29%, against a bar of 9% and 24% for predicting no change"}}, "atoms_in_the_cell": {"Ge": 20, "Sb": 46, "Se": 34}, "density_g_per_cm3": 5.507, "youngs_modulus_gpa": 29.564, "mean_coordination": 2.94, "mean_bond_length_angstrom": 2.671, "formation_energy_ev_per_atom": -0.029, "refractive_index": 4.831, "tauc_gap_ev": 0.292, "bulk_modulus_gpa": 22.258, "shear_modulus_gpa": 11.561, "hse06_gap_between_levels_at_gamma_ev": 0.551, "failures": ["It gave no response to a field. Its ε∞ was very uneven or far too large, as a level in the gap can make it, and is left out."], "structure_from_the_learned_potential": {"cubic_cell_side_angstrom": 14.228, "positions_angstrom": {"Ge": [[2.597, 2.739, 11.733], [9.946, 13.058, 4.75], [6.376, 10.383, 11.498], [10.5, 1.871, 8.851], [1.492, 10.229, 2.556], [11.532, 6.098, 4.435], [2.407, 0.197, 4.421], [11.117, 10.66, 7.732], [7.151, 7.973, 11.758], [1.854, 4.654, 10.125], [3.895, 11.823, 6.55], [6.229, 2.514, 11.206], [5.987, 6.535, 6.86], [7.424, 0.318, 10.721], [0.474, 8.755, 9.864], [8.881, 7.592, 13.469], [0.954, 3.493, 8.081], [0.819, 10.719, 13.337], [0.642, 7.079, 2.772], [8.529, 5.05, 9.571]], "Sb": [[7.63, 4.249, 0.963], [5.283, 6.13, 11.521], [7.268, 11.042, 7.705], [5.48, 8.781, 8.344], [3.11, 0.925, 9.799], [11.791, 1.864, 1.837], [6.861, 11.376, 1.378], [10.872, 3.102, 13.615], [9.794, 13.999, 1.723], [6.259, 1.062, 3.074], [11.223, 12.853, 13.702], [8.225, 0.932, 5.163], [3.1, 6.353, 3.825], [11.21, 8.415, 10.857], [13.125, 2.783, 11.866], [7.588, 1.239, 0.517], [7.046, 4.076, 7.511], [9.376, 3.277, 3.968], [11.084, 6.197, 12.825], [0.739, 4.059, 1.4], [4.164, 11.67, 2.692], [2.718, 7.197, 9.441], [5.248, 12.958, 8.591], [4.963, 5.034, 0.1], [11.656, 11.27, 10.309], [3.504, 12.924, 12.422], [4.893, 8.566, 3.631], [12.436, 7.469, 0.901], [0.833, 1.869, 13.681], [9.811, 0.666, 12.239], [2.182, 3.31, 5.541], [9.463, 9.136, 6.14], [10.481, 9.501, 1.645], [3.452, 3.842, 2.496], [13.52, 14.062, 0.815], [13.142, 13.311, 6.448], [8.657, 7.752, 9.526], [0.162, 11.41, 9.29], [6.584, 3.887, 3.619], [4.674, 2.351, 13.36], [8.429, 7.356, 1.823], [14.08, 5.477, 11.804], [12.712, 4.458, 7.477], [5.988, 8.608, 0.964], [4.658, 3.463, 9.226], [4.029, 11.0, 10.311]], "Se": [[5.504, 12.317, 4.87], [11.507, 0.259, 10.264], [11.737, 2.021, 6.823], [8.861, 10.952, 4.341], [6.419, 12.216, 13.164], [13.362, 10.639, 6.811], [3.013, 14.015, 2.167], [0.728, 12.658, 11.961], [6.912, 7.381, 4.798], [0.462, 1.522, 4.471], [1.774, 12.376, 5.474], [8.224, 1.273, 8.586], [3.737, 5.746, 6.344], [13.633, 5.153, 5.11], [1.638, 5.513, 13.692], [0.797, 1.182, 8.684], [8.231, 11.149, 10.119], [3.352, 7.908, 11.812], [10.494, 12.961, 7.2], [14.19, 8.764, 12.267], [11.535, 8.458, 4.604], [3.477, 9.48, 6.784], [10.712, 4.004, 9.927], [7.71, 4.359, 11.754], [12.802, 7.563, 8.934], [11.244, 5.468, 2.151], [3.141, 10.802, 13.944], [0.516, 8.919, 4.336], [9.738, 9.844, 13.335], [12.247, 13.045, 4.014], [3.941, 1.38, 5.828], [13.68, 10.682, 1.024], [2.28, 8.227, 1.308], [9.764, 5.197, 5.769]]}}, "structure_relaxed_by_dft": {"cubic_cell_side_angstrom": 14.32, "positions_angstrom": {"Ge": [[2.591, 2.824, 11.789], [10.02, 13.167, 4.966], [6.396, 10.536, 11.522], [10.604, 2.022, 8.944], [1.453, 10.272, 2.614], [11.674, 6.19, 4.493], [2.435, 0.219, 4.488], [11.26, 10.673, 7.699], [7.222, 8.087, 11.617], [1.851, 4.677, 10.182], [3.898, 11.876, 6.46], [6.306, 2.725, 11.137], [6.052, 6.877, 6.75], [7.415, 0.477, 10.629], [0.511, 8.77, 9.98], [8.862, 7.507, 13.427], [0.901, 3.377, 8.253], [0.861, 10.683, 13.516], [0.759, 7.029, 2.878], [8.742, 5.193, 9.65]], "Sb": [[7.693, 4.073, 0.992], [5.425, 6.131, 11.746], [7.175, 11.074, 7.703], [5.333, 8.907, 8.442], [2.968, 0.895, 9.942], [11.745, 1.889, 1.917], [6.888, 11.588, 1.326], [10.995, 3.098, 13.728], [9.787, 14.067, 1.784], [6.266, 1.145, 3.269], [11.119, 12.976, 13.781], [8.275, 0.887, 5.302], [3.254, 6.088, 3.717], [11.367, 8.409, 10.947], [13.336, 2.611, 12.103], [7.442, 1.023, 0.623], [7.179, 4.486, 7.555], [9.596, 3.217, 4.241], [11.164, 6.105, 12.895], [0.837, 3.687, 1.381], [4.104, 11.746, 2.521], [2.68, 7.202, 9.465], [5.15, 13.082, 8.527], [4.957, 4.819, 0.309], [11.689, 11.215, 10.29], [3.154, 13.277, 12.264], [4.629, 8.589, 3.329], [12.546, 7.314, 0.88], [1.023, 1.5, 13.793], [9.719, 0.78, 12.33], [2.107, 3.308, 5.813], [9.554, 9.206, 6.028], [10.555, 9.391, 1.462], [3.565, 3.452, 2.497], [13.356, 14.104, 0.868], [13.218, 13.564, 6.615], [8.901, 7.875, 9.489], [0.177, 11.405, 9.41], [6.868, 3.978, 3.758], [4.776, 2.314, 13.267], [8.398, 7.325, 1.747], [14.204, 5.329, 11.978], [12.845, 4.481, 7.483], [6.099, 8.767, 0.852], [4.937, 4.284, 9.405], [4.006, 11.211, 10.369]], "Se": [[5.516, 12.292, 4.746], [11.466, 0.395, 10.412], [11.806, 2.065, 6.869], [9.048, 11.092, 4.297], [6.568, 12.318, 13.181], [13.504, 10.803, 6.808], [3.1, 14.22, 2.209], [0.55, 12.607, 12.054], [6.837, 7.873, 4.721], [0.475, 1.546, 4.595], [1.758, 12.469, 5.452], [8.322, 1.532, 8.586], [3.852, 5.845, 6.26], [13.772, 5.204, 5.125], [1.621, 5.42, 13.934], [0.527, 1.115, 9.008], [8.217, 11.329, 10.086], [3.35, 7.733, 11.88], [10.561, 13.013, 7.38], [0.091, 8.694, 12.393], [11.723, 8.563, 4.603], [3.397, 9.56, 6.789], [10.955, 4.175, 9.95], [7.935, 4.433, 11.835], [12.978, 7.557, 9.03], [11.335, 5.414, 2.262], [3.152, 10.882, 13.991], [0.703, 8.872, 4.456], [9.785, 9.768, 13.289], [12.258, 13.431, 4.174], [3.903, 1.391, 5.98], [13.719, 10.67, 1.066], [2.306, 8.281, 1.344], [9.914, 5.38, 5.885]]}}, "run_times": ["melt and quench on a learned NEP in LAMMPS, and an anneal on PET-MAD-S 1.6, 6 runs (100 atoms): 1,140 to 1,187 s each on 4 vCPUs (AMD EPYC).", "r²SCAN+rVV10 relaxation in VASP, 6 runs (100 atoms): 385 to 943 s each on 16 vCPUs (AMD EPYC, Intel Xeon).", "r²SCAN response to a field in VASP (100 atoms): 2,018 s on 16 vCPUs (Intel Xeon).", "r²SCAN+rVV10 force constants in VASP (100 atoms): 485 s on 16 vCPUs (AMD EPYC).", "r²SCAN+rVV10 elastic constants in VASP, 6 runs (100 atoms): 696 to 1,410 s each on 16 vCPUs (AMD EPYC, Intel Xeon).", "HSE06 levels in VASP, 4 runs (100 atoms): 170 to 268 s each on 16 vCPUs (AMD EPYC, Intel Xeon).", "r²SCAN optical spectrum in VASP, 4 runs (100 atoms): 399 to 824 s each on 16 vCPUs (AMD EPYC, Intel Xeon).", "r²SCAN response to a field in VASP, with no result, 3 runs: 98 to 4,379 s each on 16 vCPUs (AMD EPYC, Intel Xeon)."]}